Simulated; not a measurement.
{"formula": "CsZnInAs2", "space_group": "C2/m", "property": "band gap", "method": {"name": "HSE06, without phonons or spin–orbit coupling, but for the values that name the coupling", "program": "dft", "known_error": "In our tests on 150 semiconductors to which it gave 1 to 4 eV, HSE06 missed the measured gap by 0.3 eV on average, and was up to about 1 eV too narrow in ionic ones."}, "notes": ["HSE06's band edges were sought on its k-mesh, at points where the ground state's bands lie at or near their edges, and where its own levels pointed to a narrower gap. So a place that symmetry doesn't fix is usually taken from those bands, and is only rough.", "Coordinates of k are in the reciprocal axes of the conventional cell."], "values": {"band_gap_eV": 1.15, "gap_type": "indirect", "valence_top_at": "zone-boundary point k = (0, 0, 0.5)", "conduction_bottom_at": "near k = (0.77, 0, 0.26)", "least_direct_gap_eV": 1.22, "least_direct_gap_at": "Γ", "band_gap_with_spin_orbit_eV": 1.12}, "structure": {"cell": {"a": 13.815, "b": 4.29, "c": 10.262, "beta": 98.56}, "sites": [["Cs", "4i", 0.1554, 0, 0.1619], ["Zn", "4i", 0.1759, 0, 0.5724], ["In", "4i", 0.4544, 0, 0.3221], ["As", "4i", 0.1244, 0, 0.8006], ["As", "4i", 0.3631, 0, 0.5554]], "relaxed_in": "r²SCAN+rVV10", "starting_structure": "a calculated one from the Alexandria database"}, "ground_state": {"method": "r²SCAN+rVV10", "program": "dft", "energy_above_hull_meV_per_atom": 3, "band_gap_eV": 0.8, "magnetic_order": "none"}, "notes_on_the_results": {"notes": ["The gap with spin–orbit coupling is HSE06's, less the 0.03 eV that the coupling takes from the gap in r²SCAN on this structure."]}, "run_times": {"this_property": ["HSE06 single point with band energies (10 atoms, 60 k-points, bands at 4 k-points): 43 s on 16 vCPUs (Intel Xeon).", "r²SCAN single point, 2 runs (10 atoms): 20 s (36 k-points) and 27 s (144 k-points) on 4 vCPUs (Intel Xeon).", "r²SCAN single point with band energies (10 atoms, 96 k-points, bands at 141 k-points): 20 s on 16 vCPUs (Intel Xeon).", "r²SCAN single point with band energies (10 atoms, 96 k-points, bands at 21 k-points): 40 s on 4 vCPUs (Intel Xeon).", "r²SCAN+SOC single point with band energies (10 atoms, 60 k-points, with a search for the band edges over many further k-points): 24 s on 16 vCPUs (Intel Xeon).", "Together these used 29 vCPU-minutes.", "Of these, the runs added for a study of the band edges with spin–orbit coupling (methods run: r²SCAN, r²SCAN+SOC) used 18 vCPU-minutes.", "A calculation may also rest on runs that weren't added for it."]}}